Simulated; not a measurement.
{"formula": "Li3TaO4", "space_group": "I4/mmm", "property": "elastic stiffness", "method": {"name": "r²SCAN, from the stresses under strains of about 1% with the atoms relaxed, at 0 K", "program": "dft", "known_error": "In our tests of r²SCAN on semiconductors and insulators without moments, the bulk modulus was typically 6% from the measured one (167 crystals), and the shear modulus 4%, mostly too high (57)."}, "notes": ["The constants are the independent ones, in Voigt's notation, with x along a and y in the plane of a and b.", "The first three moduli are a polycrystal's, as Hill's means of Reuss's and Voigt's bounds, and they give the sound speeds and the Debye temperature. The hydrostatic bulk modulus is a single crystal's, in the limit of zero pressure. The minimum conductivity is Cahill's estimate of what vibrations alone would carry in the same solid fully disordered, at high temperature, and isn't the crystal's.", "An elastically stable crystal can still have unstable vibrations.", "The values leave out spin–orbit coupling.", "The remaining notes are on the crystal's structure and ground state.", "The gap in r²SCAN is typically 20 to 30% too narrow, by our tests."], "caution": "Some of these results are doubtful; see the notes after them.", "values": {"bulk_modulus_GPa": 120, "shear_modulus_GPa": 107, "young_modulus_GPa": 247, "poisson_ratio": 0.16, "elastically_stable": true, "elastic_constants_GPa": {"C11": 397, "C12": 93.4, "C13": 51.1, "C33": 109, "C44": 108, "C66": 126}, "density_g_per_cm3": 6.2, "hydrostatic_bulk_modulus_GPa": 95.4, "bulk_modulus_bounds_GPa": [95.4, 144], "shear_modulus_bounds_GPa": [98.1, 116], "universal_anisotropy_index": 1.4, "bulk_over_shear_modulus": 1.12, "young_moduli_along_x_y_z_GPa": [360, 360, 97.8], "linear_compressibilities_along_x_y_z_per_TPa": [1.2, 1.2, 8.09], "longitudinal_sound_speed_km_per_s": 6.5, "transverse_sound_speed_km_per_s": 4.15, "mean_sound_speed_km_per_s": 4.56, "debye_temperature_K": 655, "minimum_lattice_thermal_conductivity_W_per_m_K": 1.9}, "structure": {"cell": {"a": 4.089, "c": 8.518}, "sites": [["Li", "2a", 0, 0, 0], ["Li", "4d", 0, 0.5, 0.25], ["Ta", "2b", 0, 0, 0.5], ["O", "4c", 0, 0.5, 0], ["O", "4e", 0, 0, 0.2749]], "relaxed_in": "r²SCAN", "starting_structure": "a calculated one from the Materials Project"}, "ground_state": {"method": "r²SCAN", "program": "dft", "energy_above_hull_meV_per_atom": 60, "magnetic_order": "none"}, "notes_on_the_results": {"notes": ["The crystal is so anisotropic that its polycrystal's bulk modulus, and what follows from that, is only a rough guide.", "The remaining notes are on the crystal's structure and ground state.", "The crystal lies 60 meV per atom above another structure of this formula, a measured one (COD 2202041) in space group C2/c."]}, "run_times": {"this_property": ["r²SCAN relaxation in a fixed cell for the elastic constants, 5 runs (8 atoms, 245 k-points): from 6 s (2 steps) to 12 s (4 steps) on 4 vCPUs (AMD EPYC), summing to 44 s."]}}